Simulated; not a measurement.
{"property": "core-level binding energies and their shifts (XPS)", "surface": "bare monoclinic HfO₂(001)", "species": "Si2H6 (disilane), adsorbed whole. 1 of its Si is bonded to 1 Hf and 1 O of the surface; 3 of its H are each bonded to 1 Hf of the surface. Within the slab 1 Hf–O bond opened and 1 Hf–O bond formed.", "structure_from": "r²SCAN+rVV10 in our DFT code relaxed it, after a search with a learned potential. It's the lowest structure found in which the adsorbate stays whole, but the search also met a lower product of a reaction. In that functional it lies at -1.70 eV from the clean slab and the free adsorbate.", "series": ["Core levels after adsorption of Si2H6 on monoclinic HfO₂(001), changing how the surface is ended"], "slab": "The slab was cut from the bulk crystal, with 4 trilayers, of which the lowest is held. Its back is bare and relaxed. Here its cell has 64 O, 32 Hf, 2 Si and 6 H in all, on 1.06 nm², which makes 0.95 of the added species per nm². The clean face is metastable, as a rearranged form of a slab of 96 atoms lies about 0.4 eV lower in r²SCAN+rVV10.", "definition": "A binding energy is the energy that takes one electron out of that atom's core shell, with the other electrons relaxed and the nuclei held, as in the main line of an X-ray photoelectron spectrum (XPS). It counts from the clean face's vacuum level, with the substrate's own lines held where they are on the clean face, as spectra are aligned in practice. A measured spectrum counts from the sample's Fermi level, and so lies several eV lower, so it's the distances between the lines here, the substrate's included, that compare with one. A shift is this line less the other, so that a positive one is a higher binding energy. Its initial-state part is the change in the depth of the shell's Kohn–Sham level without a hole, and its final-state part is the rest, which is negative where the hole is better screened. Satellites, multiplets and vibrations are left out.", "method": "Plane-wave PAW DFT in VASP 6.6.1, in r²SCAN, HSE06 and PBEsol, all on that one structure, with a cutoff of 450 eV, real-space projectors, Gaussian smearing of 0.05 eV, the Γ point, and the Coulomb kernel cut off across the vacuum. The PAW files are O, Hf_sv_GW, Si_GW and H. Each energy is the difference of two self-consistent total energies, with and without the hole (ΔSCF). The hole is spherical and has no spin, and the rest of the core is frozen. The runs have no spin. The electron leaves the slab. Our own classical correction turns the thin slab, with a hole in every cell, into a thick solid with one hole. It treats the hole as a charge in a layered dielectric (after Komsa and Pasquarello, Phys. Rev. Lett. 110, 095505, 2013), whose permittivity is the slab's own answer to a field in r²SCAN. With a hole the bands' fillings are held, with few or no empty bands, so VASP's warnings of too few bands and of their order are expected. The energy is minimised until a step gains under 3 meV, or for at most 16 steps (twice, if those still gain over 30), in PBEsol from the ground state's orbitals, and then in each other functional from the last one's. That aims at the state which grows out of the ground state, though where the hole pulls an empty level down, electrons can drift into it. Charges are Bader's, from critic2, and count the hole's own. They're only a rough guide to a shift, since a hole makes its atom's basin swell, and the border between two atoms of one element moves easily. So a species' gain of Bader electrons overstates what the hole draws from the slab, most of all where its atom is bonded to the surface. A bond here is a distance within about 0.4 Å of the sum of two covalent radii.", "scale": "The calculation gives only differences, so each functional is made to match one measured line of each element, which no shift depends on: Si 2p3/2 at 107.1 eV in SiH4 gas (our estimate from the 107.3 eV that Ozaki et al., 2016 give for Si 2p, which we take for the doublet's centre); Hf 4f7/2 at 14.2 eV from the Fermi level in hafnium (as given by the X-Ray Data Booklet), with HSE06 made to match r²SCAN on HfCl4 gas instead; O 1s at 539.9 eV in H2O gas (as given by Ozaki et al., 2016). ", "known_errors": "Our lab check was on OH, water and small molecules on oxides, half of them on TiO₂. r²SCAN missed 14 measured shifts between two lines of one element in one sample by 0.30 eV on average, or 11% of their mean size (HSE06 by 0.31 eV and PBEsol by 0.29 eV), and by 1.1 at most, and had the right sign in 14 of the 14 of 0.2 eV or more. It missed 4 distances between lines of unlike elements by 0.34 eV on average, or 0.16% (HSE06 by 0.26 eV and PBEsol by 0.53 eV), and by 0.5 at most. That met our own marks. It had no case like this one, with such a species on this sort of substrate, so these values' errors may be larger. A transition metal's own line in a compound is less sure: r²SCAN missed 6 measured shifts of Ti, Cr, Fe and Co between gases by 0.45 eV on average, or 18% (HSE06 by 0.30 eV). The scale of Hf is set in a metallic crystal, and carries over to other materials less well. On such scales r²SCAN's binding energies of gases were off from measurements by -0.1 to +0.1 eV for Sn, -1.2 to -0.3 eV for Ti, -1.1 to -0.3 eV for Cr, +0.3 to +0.4 eV for Fe and +0.2 to +0.9 eV for Co (at most 0.3%), and no other element was tested. A distance between such a line and another element's has that error too, and shifts between like compounds should be surer. On the molecules by which we chose the PAW files, r²SCAN's shifts differed on average from those of all-electron PySCF, whose whole core relaxes, by 0.18 eV for Si (7%; 6 molecules; 0.11 eV in the final-state part alone), 0.04 eV for Hf (2%; 3 molecules; 0.25 eV in the final-state part alone) and 0.03 eV for O (2%; 8 molecules; 0.05 eV in the final-state part alone). In tests on a few insulators and semiconductors, a line moved by 0.03 eV on average and 0.16 at most with the holes twice as far apart, at the same coverage (21 holes, in PBEsol); by 0.03 eV on average and 0.10 at most with a thicker slab (9 holes, in PBEsol); by 0.01 eV on average and 0.08 at most with a finer k-mesh (15 holes, in PBEsol); by 0.03 eV on average and 0.13 at most with a cutoff of 600 eV and exact projectors (9 holes, in r²SCAN). Between our thin slabs of one compound, the distance of the substrate's own lines from each other varies by up to about 0.4 eV (0.7 in SrTiO₃). No shift of a surface species from a free molecule was checked against measurements, and such a one also has the error of the face's vacuum level. The lines are for this coverage, and include the field of the species in the other cells. In three PBEsol tests outside metals, a quarter of the coverage moved a line by 0.14 to 0.37 eV, or 14 to 27% of the species' change to the vacuum level. A line also depends on its structure: bonds 0.02 Å shorter moved one molecule's Hf 4f by 0.22 eV.", "substrate": {"about": "Its own lines are of a hole on one atom near the clean slab's middle, which is only 5 Å under its outermost atoms, moved by their initial-state shifts to the mean of that element's atoms there.", "binding_energy_eV": {"Hf 4f7/2": {"r²SCAN": 22.11, "HSE06": 22.1, "PBEsol": 21.76}, "O 1s": {"r²SCAN": 536.05, "HSE06": 536.04, "PBEsol": 536.18}}, "standard_deviation_of_those_atoms'_levels_in_r²SCAN_eV": {"Hf": 0.02, "O": 0.19}, "electronic_permittivity_in_the_slab's_middle_in_r²SCAN": 4.2, "change_of_the_vacuum_level_from_the_clean_face's_in_r²SCAN_eV": -0.26}, "lines": [{"line": "Si 2p3/2", "atom": "Si1", "which_is": "Si in Si2H6, bonded to 3 H and Si, and to O and Hf of the surface", "atoms_like_it_with_itself": 1, "bond_lengths_ang": {"H": [1.55, 1.57, 1.7], "Si": [2.33], "surface O": [1.7], "surface Hf": [2.94]}, "height_over_the_clean_face's_outermost_heavy_atom_ang": 0.8, "binding_energy_eV": {"r²SCAN": 106.91, "HSE06": 107.04, "PBEsol": 106.83}, "shifts": [{"from": "free Si2H6's Si bonded to 3 H and Si", "eV": {"r²SCAN": 0.33, "HSE06": 0.44, "PBEsol": 0.21}, "initial-state_part_in_r²SCAN_eV": 1.99, "final-state_part_in_r²SCAN_eV": -1.66}], "in_r²SCAN": {"bader_charge_without_and_with_the_hole_e": [1.79, 1.15], "species'_gain_of_bader_electrons_with_the_hole": 0.39, "correction_for_the_hole's_images_already_included_eV": 3.24}}, {"line": "Si 2p3/2", "atom": "Si2", "which_is": "Si in Si2H6, bonded to 3 H and Si", "atoms_like_it_with_itself": 1, "bond_lengths_ang": {"H": [1.48, 1.48, 1.48], "Si": [2.33]}, "height_over_the_clean_face's_outermost_heavy_atom_ang": 3.2, "binding_energy_eV": {"r²SCAN": 106.13, "HSE06": 106.21, "PBEsol": 106.15}, "shifts": [{"from": "free Si2H6's Si bonded to 3 H and Si", "eV": {"r²SCAN": -0.45, "HSE06": -0.39, "PBEsol": -0.47}, "initial-state_part_in_r²SCAN_eV": 0.68, "final-state_part_in_r²SCAN_eV": -1.13}], "in_r²SCAN": {"bader_charge_without_and_with_the_hole_e": [2.26, 0.84], "species'_gain_of_bader_electrons_with_the_hole": 0.19, "correction_for_the_hole's_images_already_included_eV": 3.59}}, {"line": "Hf 4f7/2", "atom": "Hf3", "which_is": "surface Hf bonded to 4 O and 2 H, and to Si of the species", "atoms_like_it_with_itself": 1, "bond_lengths_ang": {"O": [1.9, 1.98, 2.07, 2.19], "H": [2.04, 2.08], "species Si": [2.94]}, "height_over_the_clean_face's_outermost_heavy_atom_ang": -0.8, "binding_energy_eV": {"r²SCAN": 21.94, "HSE06": 21.92, "PBEsol": 21.59}, "shifts": [{"from": "the substrate's own line", "eV": {"r²SCAN": -0.18, "HSE06": -0.19, "PBEsol": -0.17}, "initial-state_part_in_r²SCAN_eV": -0.21, "final-state_part_in_r²SCAN_eV": 0.03}], "in_r²SCAN": {"bader_charge_without_and_with_the_hole_e": [2.45, 2.53], "correction_for_the_hole's_images_already_included_eV": 3.01}}, {"line": "O 1s", "atom": "O4", "which_is": "surface O bonded to 2 Hf, and to Si of the species", "atoms_like_it_with_itself": 1, "bond_lengths_ang": {"Hf": [2.11, 2.2], "species Si": [1.7]}, "height_over_the_clean_face's_outermost_heavy_atom_ang": 0.1, "binding_energy_eV": {"r²SCAN": 536.63, "HSE06": 536.6, "PBEsol": 536.7}, "shifts": [{"from": "the substrate's own line", "eV": {"r²SCAN": 0.58, "HSE06": 0.56, "PBEsol": 0.52}, "initial-state_part_in_r²SCAN_eV": 0.27, "final-state_part_in_r²SCAN_eV": 0.31}], "in_r²SCAN": {"bader_charge_without_and_with_the_hole_e": [-1.48, -0.89], "correction_for_the_hole's_images_already_included_eV": 3.09}}, {"line": "Hf 4f7/2", "atom": "Hf5", "which_is": "surface Hf bonded to 6 O and H", "atoms_like_it_with_itself": 1, "bond_lengths_ang": {"O": [1.99, 2.05, 2.11, 2.15, 2.15, 2.28], "H": [2.19]}, "height_over_the_clean_face's_outermost_heavy_atom_ang": -1.2, "binding_energy_eV": {"r²SCAN": 22.13, "HSE06": 22.11, "PBEsol": 21.76}, "shifts": [{"from": "the substrate's own line", "eV": {"r²SCAN": 0.01, "HSE06": 0.01, "PBEsol": 0.01}, "initial-state_part_in_r²SCAN_eV": -0.05, "final-state_part_in_r²SCAN_eV": 0.06}], "in_r²SCAN": {"bader_charge_without_and_with_the_hole_e": [2.59, 2.72], "correction_for_the_hole's_images_already_included_eV": 2.97}}, {"line": "Hf 4f7/2", "atom": "Hf6", "which_is": "surface Hf bonded to 6 O", "atoms_like_it_with_itself": 1, "bond_lengths_ang": {"O": [2.04, 2.06, 2.1, 2.14, 2.2, 2.22]}, "height_over_the_clean_face's_outermost_heavy_atom_ang": -0.8, "binding_energy_eV": {"r²SCAN": 22.2, "HSE06": 22.21, "PBEsol": 21.85}, "shifts": [{"from": "the substrate's own line", "eV": {"r²SCAN": 0.09, "HSE06": 0.11, "PBEsol": 0.1}, "initial-state_part_in_r²SCAN_eV": -0.04, "final-state_part_in_r²SCAN_eV": 0.13}], "in_r²SCAN": {"bader_charge_without_and_with_the_hole_e": [2.65, 2.79], "correction_for_the_hole's_images_already_included_eV": 2.95}}], "agreement_of_the_functionals": {"shifts_whose_sign_they_agree_on": 4, "shifts_whose_sign_they_disagree_on": 0, "other_shifts_within_0.1_eV_of_zero_in_one_or_more": 2, "their_mean_span": "0.07 eV, or 25% of the shifts' mean size"}, "clean_face's_top_atoms'_binding_energies_in_r²SCAN_eV": ["O bonded to 2 Hf, 0.3 Å deep: 535.15", "Hf bonded to 5 O, 0.9 Å deep: 22.14", "Hf bonded to 6 O, 1.1 Å deep: 21.97", "O bonded to 3 Hf, 1.7 Å deep: 536.33", "O bonded to 4 Hf, 2.0 Å deep: 536.36", "O bonded to 4 Hf, 2.6 Å deep: 536.13"], "structure": {"about": "In Å, with z along the outward normal. The atoms with lines are numbered, and the rest of the species and the slab's nearest atoms follow.", "cell_ang": [[10.179, 0.0, 0.0], [0.0, 10.368, 0.0], [0.0, 0.0, 24.0]], "atoms": ["Si1 0.00 0.00 0.00", "Si2 -0.03 0.08 2.33", "Hf3 -1.97 1.43 -1.65", "O4 1.52 -0.03 -0.77", "Hf5 1.31 -1.73 -2.01", "Hf6 3.14 1.15 -1.66", "H 1.36 0.24 2.82", "H -0.85 1.24 2.74", "H -0.61 -1.17 2.86", "H -0.25 1.47 -0.48", "H -1.68 -0.05 -0.26", "H -0.18 -1.48 -0.43", "O -3.14 2.63 -0.74", "O -0.59 2.56 -2.48", "O 2.28 -3.03 -0.85", "O 2.09 2.69 -0.83", "O -0.40 -2.73 -2.51", "O 4.48 2.51 -2.44", "O -2.58 -0.20 -2.77", "O 4.80 -0.03 -1.14", "O 2.68 -0.42 -3.03", "O 2.26 -2.98 -3.47", "O -2.97 2.30 -3.39", "O 2.15 2.13 -3.39", "O 0.19 -0.54 -3.60", "O -2.99 -2.67 -0.84", "Hf 0.88 3.83 -1.91", "Hf -1.76 -3.93 -1.74", "Hf -4.14 -1.36 -1.93", "Hf -4.23 3.78 -1.98", "Hf 3.54 -4.14 -1.84", "Hf -1.40 3.34 -4.31", "Hf 3.75 -1.81 -4.36", "Hf 3.63 3.30 -4.26", "Hf -1.31 -1.80 -4.26", "Hf 1.41 0.68 -4.64"]}, "run_times": ["the ground state of a slab in VASP, in PBEsol and then r²SCAN and then HSE06, with its answer to a field (104 atoms): 1,963 s on 16 vCPUs (Intel Xeon).", "a core hole of a slab in VASP, in PBEsol and then r²SCAN and then HSE06, 6 runs (104 atoms): 958 to 1,448 s each on 16 vCPUs (AMD EPYC, Intel Xeon)."]}